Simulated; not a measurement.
{"material": "Pnma SrZrO₃(010) on Fm-3m TiN(100)", "what": "A dielectric film's permittivity, and the inverse capacitance of its ideal interface, calculated in r²SCAN+rVV10", "check_against_measurements": "The interface capacitance from this method failed its check against measurements, so it is only an ideal, abrupt interface's and shouldn't be taken for a real device's. On six measured capacitors it did worse than guessing, being about 60 m²/F too low for two of amorphous Al₂O₃, for which sapphire stood in, and from 7 too low to 9 too high for the others. The permittivities were far better than guessing, but also missed the bars that were set beforehand: the static one through a few crystals with soft modes, and the electronic one narrowly.", "cell": {"method": "Both lattices are from r²SCAN+rVV10 in VASP, and the electrode is strained to fit the film. This is the pair's smallest fit, whose faces needn't be those that would grow. The learned potential PET-MAD, with D3's dispersion, relaxed 32 placings and chose the endings and how the two lie. r²SCAN+rVV10 in our DFT code then relaxed the stack to 0.01 eV/Å, within any symmetry that it nearly had, and with the electrode's last 3 Å held where that potential left it. The DFT runs have no spin. It wasn't searched for unstable modes, and nothing tests whether the two would react.", "film": {"bulk_lattice_lengths_A": [5.826, 8.203, 5.782], "atoms": 70, "thickness_between_outer_atoms_A": 26.7, "plane_at_the_interface_before_relaxing": "2 Zr and 2 O"}, "electrode": {"bulk_lattice_lengths_A": [4.233, 4.233, 4.233], "atoms": 40, "thickness_between_outer_atoms_A": 8.7, "plane_at_the_interface_before_relaxing": "4 Ti and 4 N", "strain_in_the_plane": "−2.7% and −3.4%"}, "shortest_distance_across": "2.12 Å, from the electrode's Ti to the film's O"}, "with_frozen_ions": {"method": "r²SCAN+rVV10, with electrons and then holes drawn in by a charged sheet over the film. The ions are frozen.", "program": "our DFT code", "no_value": "The gate changed the filling of the film's own levels by more than our limit, which is 2% of the added carriers, with both electrons and holes. That says nothing of a real stack's leakage, since this functional's gaps are too narrow and the levels may belong to the film's cut faces."}, "bulk_crystal": {"method": "The dielectric response of the film's bulk crystal in r²SCAN+rVV10, along the film's normal, at 0 K and in a fixed cell", "program": "our DFT code", "known_error": "Against measurements, the electronic value was 5% too high on average (41 crystals). The static one was a median of 5% off (43), but up to 60% too high where a mode is soft, and over three times too high in rutile.", "pressure_at_this_lattice_GPa": -0.5, "static_permittivity": 36.0, "electronic_permittivity": 4.25}, "structure": {"about": "As relaxed above. The first 70 atoms are the film's.", "cell_in_the_plane_A": [[5.782, 0.0], [0.0, 5.826]], "symbols": "Sr Sr O O O O Zr Zr O O Sr Sr O O O O Zr Zr O O Sr Sr O O O O Zr Zr O O Sr Sr O O O O Zr Zr O O Sr Sr O O O O Zr Zr O O Sr Sr O O O O Zr Zr O O Sr Sr O O O O Zr Zr O O Ti N Ti N Ti N Ti N Ti N Ti N Ti N Ti N Ti N Ti N Ti N Ti N Ti N Ti N Ti N Ti N Ti N Ti N Ti N Ti N", "positions_A": "3.01 0.23 43.35; 5.67 3.14 43.35; 3.27 2.73 43.49; 5.41 5.64 43.49; 1.15 1.74 41.74; 1.74 4.65 41.74; 0.02 0.01 41.50; 2.88 2.92 41.50; 4.62 4.07 41.20; 4.06 1.16 41.20; 2.92 5.63 39.39; 5.76 2.72 39.39; 2.48 3.01 39.41; 0.41 0.09 39.41; 4.12 1.22 37.67; 4.55 4.14 37.67; 2.89 2.90 37.36; 0.00 -0.02 37.36; 1.66 4.57 37.04; 1.23 1.66 37.04; 2.86 0.16 35.31; 0.04 3.08 35.31; 3.32 2.79 35.31; 5.35 5.70 35.31; 1.24 1.65 33.59; 1.66 4.57 33.59; 0.00 -0.01 33.27; 2.89 2.90 33.27; 4.55 4.15 32.94; 4.13 1.24 32.94; 2.93 5.63 31.22; 5.74 2.72 31.22; 2.46 3.01 31.22; 0.44 0.10 31.22; 4.13 1.23 29.50; 4.55 4.15 29.50; 2.89 2.90 29.17; 0.00 -0.01 29.17; 1.65 4.56 28.84; 1.24 1.65 28.84; 2.85 0.17 27.13; 0.04 3.08 27.13; 3.33 2.79 27.13; 5.34 5.71 27.13; 1.24 1.65 25.41; 1.65 4.57 25.41; 0.00 -0.01 25.08; 2.89 2.90 25.08; 4.54 4.15 24.75; 4.13 1.24 24.75; 2.94 5.63 23.02; 5.74 2.72 23.02; 2.45 3.02 23.03; 0.44 0.11 23.03; 4.11 1.23 21.28; 4.56 4.14 21.28; 2.87 2.89 21.00; 0.02 5.80 21.00; 1.70 4.62 20.67; 1.19 1.71 20.67; 2.90 0.09 18.85; -0.01 3.01 18.85; 3.25 2.84 18.95; 5.42 5.76 18.95; 1.44 1.48 17.01; 1.45 4.40 17.01; 5.77 0.03 16.92; 2.90 2.94 16.92; 4.34 4.38 16.75; 4.33 1.47 16.75; 4.34 1.48 6.22; 0.00 0.03 6.00; 0.00 0.02 8.24; 4.34 1.48 8.24; 4.34 1.48 10.35; 0.00 0.02 10.39; 5.78 0.02 12.58; 4.34 1.48 12.50; 4.34 1.48 14.63; 0.01 0.02 14.70; 1.45 1.48 6.22; 2.89 0.03 6.00; 2.89 0.02 8.24; 1.45 1.48 8.24; 1.45 1.48 10.35; 2.89 0.02 10.37; 2.89 0.02 12.50; 1.45 1.48 12.50; 1.45 1.48 14.60; 2.89 0.02 14.60; 4.34 4.39 6.22; 0.00 2.94 6.00; 0.00 2.94 8.24; 4.34 4.39 8.24; 4.34 4.39 10.35; 0.00 2.94 10.37; 5.78 2.93 12.50; 4.34 4.39 12.50; 4.34 4.39 14.63; 0.01 2.93 14.60; 1.45 4.39 6.22; 2.89 2.94 6.00; 2.89 2.94 8.24; 1.45 4.39 8.24; 1.45 4.39 10.35; 2.89 2.94 10.39; 2.89 2.93 12.58; 1.45 4.39 12.50; 1.45 4.39 14.60; 2.89 2.93 14.70"}, "run_times": ["structure search with the learned potential PET-MAD and D3 (110 atoms): 204 s on 16 vCPUs (AMD EPYC).", "r²SCAN+rVV10 relaxation of the stack in our DFT code (110 atoms): 441 s on 16 vCPUs (AMD EPYC).", "r²SCAN+rVV10 gating of the stack in our DFT code, with no result: 576 s on 16 vCPUs (AMD EPYC).", "r²SCAN+rVV10 gating of the stack with frozen ions in our DFT code (110 atoms): 523 s on 16 vCPUs (AMD EPYC).", "r²SCAN+rVV10 dielectric response of the bulk crystal in our DFT code (20 atoms): 129 s on 16 vCPUs (AMD EPYC)."]}